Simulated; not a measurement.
{"formula": "Na3Tc2O6", "space_group": "C2/m", "property": "band gap", "method": {"name": "HSE06, without phonons or spin–orbit coupling", "program": "dft", "known_error": "In our one test on a magnet of a 4d or 5d metal HSE06's gap was about 2 eV wider than the measured one, and in 44 magnetic insulators of 3d metals it missed by 0.7 eV on average."}, "notes": ["Whether the gap is direct is judged in the zone of the magnetic cell, which is twice as large as the crystal's primitive cell and folds its bands.", "The remaining notes are on the crystal's structure and ground state.", "Without a U, r²SCAN can turn an insulating oxide or halide with moments into a metal.", "r²SCAN can give a metal moments that are too large, or that the real one lacks, and can choose the wrong order."], "caution": "Some of these results are doubtful; see the notes after them.", "values": {"band_gap_eV": 0.69, "gap_type": "direct", "least_direct_gap_eV": 0.69}, "structure": {"cell": {"a": 5.276, "b": 9.5, "c": 5.613, "beta": 106.07}, "sites": [["Na", "2a", 0, 0, 0], ["Na", "4h", 0, 0.1583, 0.5], ["Tc", "4g", 0, 0.3379, 0], ["O", "4i", 0.3111, 0, 0.7994], ["O", "8j", 0.2449, 0.1914, 0.197]], "relaxed_in": "r²SCAN", "starting_structure": "a calculated one from the Open Quantum Materials Database"}, "ground_state": {"method": "r²SCAN", "program": "dft", "energy_above_hull_meV_per_atom": 42, "band_gap_eV": 0.0, "magnetic_order": "antiferromagnetic"}, "notes_on_the_results": {"notes": ["HSE06 can hold up moments and open a false gap in a compound of a 4d or 5d metal that is really a metal, as many ruthenates and molybdates are.", "The structure was relaxed as a metal's, since r²SCAN leaves it no gap."]}, "run_times": {"this_property": ["HSE06 single point with band energies, 3 runs (22 atoms, 60 k-points, spin-polarised): from 47 s (bands at 5 k-points) to 3.1 min (bands at 11 k-points) on 16 vCPUs, summing to 5.3 min.", "PBEsol+U single point, 6 runs (22 atoms, 12 k-points, spin-polarised): 13 to 19 s each on 4 vCPUs (Intel Xeon), summing to 96 s.", "PBEsol+U search for the lowest filling of the orbitals (22 atoms, 12 k-points, spin-polarised, light settings): 97 s on 4 vCPUs (Intel Xeon).", "Together these used 98 vCPU-minutes."]}}